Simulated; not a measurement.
{"formula": "MoN", "space_group": "P6_3mc", "property": "optical response and colour of a metal", "method": {"name": "r²SCAN", "program": "dft", "known_error": "In our tests on 21 metals, its reflectance near 633 nm missed the measured one by 4 percentage points in the median, but by 19 to 28 in copper, TiN and AuAl₂, and in an earlier test by 38 in VN."}, "notes": ["The spectrum is that of independent particles, without local fields or spin–orbit coupling. The free electrons' damping isn't calculated, but taken as 0.1 eV. The transitions between bands are smeared by 0.1 eV, and their lifetimes, which would smooth peaks and dips, are left out.", "A reflectance is a flat surface's at normal incidence, and the colour is that of its mirror reflection in daylight. They and ε are means over polarisations. The film is free-standing and has that mean ε, and the sunlight is AM1.5G. The sphere is far smaller than the wavelength, and a value for a range is a mean over photon energy.", "The lowest plasmon is taken as the first energy at which ε₁ rises through zero with an ε₂ under 2, or under 5 if that zero is sharp. The strongest peak of energy loss can lie far higher. Over 8 eV ε₁ often grazes zero, so the plasmon can be many eV wide, and another zero could have counted. Its energy hasn't been tested against measurement."], "structure": {"cell": {"a": 5.737, "c": 5.638}, "sites": [["Mo", "2a", 0, 0, 0], ["Mo", "6c", 0.4858, 0.5142, 0.0066], ["N", "2b", "1/3", "2/3", 0.7312], ["N", "6c", 0.1665, 0.8335, 0.2628]], "relaxed_in": "r²SCAN", "starting_structure": "a measured one from the Crystallography Open Database"}, "values": {"unscreened_plasma_energy_of_free_electrons_eV": 3.41, "least_unscreened_plasma_energy_over_polarisations_eV": 3.33, "polarisation_of_plasmon_and_onset": "none, as they are those of the mean ε", "lowest_plasmon_eV": 13.46, "interband_onset_eV": null, "reflectance_percent": {"450 nm": 51, "550 nm": 52, "633 nm": 58, "650 nm": 59}, "permittivity_at_633_nm": {"ε1": -3.1, "ε2": 20}, "interband_ε2": {"0.5 eV": 116, "0.75 eV": 65, "1 eV": 51, "1.25 eV": 45, "1.5 eV": 30, "2 eV": 19, "3 eV": 17, "5 eV": 10}, "plasmonic_quality_−ε1/ε2_at_633_nm": 0.16, "colour_CIELAB": {"L*": 78, "a*": 2, "b*": 3, "C*": 4}, "sunlight_absorbed_by_an_opaque_piece_percent": 39, "daylight_through_a_10_nm_film_percent": 24, "width_of_hyperbolic_range_eV": 0.0, "absorption_of_a_small_sphere_in_water_um2_per_um3": {"400 to 700 nm": 13, "700 to 1350 nm": 3.9}, "mean_interband_ε2_from_800_to_2500_nm": 56}, "ground_state": {"method": "r²SCAN", "program": "dft", "energy_above_hull_meV_per_atom": 33, "magnetic_order": "none"}, "notes_on_the_results": {"notes": ["The free electrons' plasma energy is 3.41 eV (3.3 across c and 3.5 along c). The mean ε₁ first rises through zero at 2.11 eV, but with an ε₂ of 18 that is too damped to count as a plasmon. The lowest zero that is sharp, or has little loss, is the plasmon at 13.46 eV.", "The mean ε₂ of the transitions between bands is already over 1 at 0.3 eV, the lowest energy that is looked at, so no onset is given. A clear window, in which it stays under 1 just above the plasmon, is looked for only where the plasmon lies under 5 eV.", "At 633 nm, by axis, ε is −8.0 + 19i across c and 6.7 + 20i along c. Depending on the polarisation, it reflects 62% across c and 49% along c, a contrast of 13 points.", "The absorption of a small sphere of it in water has no strong, clear peak between 0.5 and 5 eV, but rises to 51 μm² per μm³ by 5 eV. The sphere's plasmon needs ε₁ near −3.5 and a small ε₂.", "From 3.30 eV to 5.43 eV, ε₁ is negative for one polarisation and positive for another, and that is the widest of several such stretches. But to count as hyperbolic it has to be larger in size than ε₂ in both, and no such range is 0.05 eV wide. Within that stretch it comes nearest at 4.16 eV, where ε is −3.5 + 12i across c and 6.1 + 14i along c."]}, "run_times": {"this_property": ["r²SCAN single point with independent-particle optics (16 atoms, 8×8×8 k-mesh, 95 empty bands): 1.7 h on 16 vCPUs (AMD EPYC)."]}}